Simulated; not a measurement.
{"formula": "TlPb2MnCl8", "space_group": "P2/m", "property": "refractive index and optical absorption", "method": {"name": "r²SCAN+U+rVV10 by independent particles, moved to HSE06's gap, without excitons, local fields, phonons or spin–orbit coupling", "program": "dft", "known_error": "We have no test on magnets, and in our tests on 54 other crystals with direct gaps over 1.2 eV, it missed the refractive index measured below the gap by 3% on average."}, "notes": ["HSE06 can hold up moments and open a false gap in a compound that is really a metal, as many with one d electron or a mixed valence are.", "The onsets share the error of HSE06's gap. In our tests on 44 magnetic insulators of 3d metals, HSE06 missed the measured gap, mostly an edge of absorption, by 0.7 eV on average, and was usually too wide.", "The remaining notes are on the crystal's structure and ground state.", "In our tests on five chlorides and bromides, the gap in r²SCAN with a U was up to 1.5 eV too narrow.", "r²SCAN+U+rVV10 can choose the wrong magnetic order, or give one to a crystal that really has none."], "caution": "Some of these results are doubtful; see the notes after them.", "values": {"refractive_index_at_long_wavelengths": 2.26, "electronic_permittivity": 5.13, "refractive_index_at_589_nm": 2.04, "refractive_index_at_589_nm_by_polarisation": {"nearly perpendicular to the bc plane": 1.97, "at 8° from c": 2.06, "along b": 2.09}, "birefringence_at_long_wavelengths": 0.123, "birefringence_at_589_nm": 0.122, "abbe_number": null, "onset_of_direct_absorption_at_1_per_μm_eV": 0.89, "onset_above_band_gap_eV": 0.31, "onset_of_direct_absorption_at_10_per_μm_eV": 0.95, "direct_absorption_at_589_nm_per_μm": 4.8, "efficiency_of_an_ideal_solar_cell_0.5_μm_thick_by_direct_absorption_percent": 12.3}, "structure": {"cell": {"a": 6.262, "b": 8.3, "c": 6.582, "beta": 90.28}, "sites": [["Tl", "1a", 0, 0, 0], ["Pb", "2l", 0.5, 0.2609, 0.5], ["Mn", "1b", 0, 0.5, 0], ["Cl", "2m", 0.2477, 0, 0.6481], ["Cl", "2n", 0.2236, 0.5, 0.6781], ["Cl", "4o", 0.2338, 0.2746, 0.1408]], "relaxed_in": "r²SCAN+U+rVV10 (U = 1.7 eV on Mn)", "starting_structure": "a calculated one from the Alexandria database"}, "ground_state": {"method": "r²SCAN+U+rVV10", "program": "dft", "energy_above_hull_meV_per_atom": 102, "magnetic_order": "antiferromagnetic"}, "notes_on_the_results": {"notes": ["Every transition is moved up by 0.51 eV, which makes the least direct gap 0.89 eV, as in HSE06. The band gap in HSE06 is 0.58 eV, and without phonons nothing is absorbed between the two.", "The transition across r²SCAN+U+rVV10's least direct gap is weak: its Kane energy 2|p|²/m is 0.12 eV, as a mean over polarisations. No transition at that point up to 3.0 eV higher has a mean Kane energy of 1 eV. But absorption is strong just above that gap, so the transition across the least direct gap doesn't describe the edge.", "The polarisations' onsets lie close together: their spread, from where one reaches 1 per μm to where all do, is 0.08 eV.", "Up to 8 eV, the mean ε₂, smoothed by 0.1 eV, has 5 peaks, of which the lowest in energy and the most prominent are 3.0 at 1.0 eV, 1.8 at 1.6 eV, 1.5 at 4.2 eV and 5.8 at 6.7 eV.", "Light of 589 nm lies above the direct gap, so the index there is the real part of a complex one, which we haven't tested and which can change fast with the wavelength. The mean index rises by 0.0948 from 656 to 486 nm, for an Abbe number of 10.9, which doesn't count, since the crystal absorbs at or near those wavelengths.", "Sunlight (AM1.5G) offers 63.3 mA/cm² above the band gap of 0.58 eV, of which a film 500 nm thick on a mirror, with no reflection at its front, absorbs 44.3 by direct transitions. With only the radiative loss of a perfect absorber with that gap, a film's efficiency would be 12.3%. With so indirect a gap a real film also absorbs with a phonon's help, as silicon does, and could be far more efficient. That is as uncertain as the absorption near the edge.", "The shift exceeds the gap that it corrects, so the strength of the absorption near the edge is uncertain. Where that absorption is strong, the index is uncertain too, even at long wavelengths. In a magnet one shift for all transitions is crude, and those within an ion's own shell, which colour many such crystals, are missing. If p, d or f levels of Tl and Pb form a band edge, spin–orbit coupling mixes them, which can brighten a weak or forbidden transition, though not one that parity forbids."]}, "run_times": {"this_property": ["HSE06 single point with band energies, 3 runs (24 atoms, 12 k-points, spin-polarised): from 27 s (bands at 8 k-points) to 32 s (bands at 5 k-points) on 32 vCPUs (Intel Xeon), summing to 89 s.", "PBEsol+U single point, 2 runs (24 atoms, 4 k-points, spin-polarised): 14 s each on 4 vCPUs (Intel Xeon).", "PBEsol+U search for the lowest filling of the orbitals (24 atoms, 4 k-points, spin-polarised, light settings): 20 s on 4 vCPUs (Intel Xeon).", "r²SCAN+U+rVV10 single point with independent-particle optics (24 atoms, 128 k-points, 243 bands, k·p interpolation between the k-points, spin-polarised): 2.9 min on 16 vCPUs (Intel Xeon).", "r²SCAN+U+rVV10 single point with independent-particle optics (24 atoms, 128 k-points, 1 k-point for the optics, 41 empty bands, spin-polarised): 3.2 min on 16 vCPUs (Intel Xeon).", "Together these used 2.5 vCPU-hours."]}}